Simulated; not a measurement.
{"formula": "Li2U3O7(PO4)2", "space_group": "I4_1/amd", "property": "surface energy and band edges", "of": {"face": "(0 0 1)", "termination": "UO2, with 2 O at 0.22 Å beneath it as cut"}, "method": {"name": "r²SCAN on a slab, with HSE06 for the band edges that are marked so", "program": "dft", "known_error": "In our tests on ten faces, ionisation energies were on average 0.4 eV off in HSE06 and 0.8 in r²SCAN, and up to 1.1 and 1.7 too low (MgO), and seven faces' affinities 0.3 and 0.4 eV off on average, and up to 0.9 and 1.2; the surface energy is untested."}, "notes": ["The band edges are the crystal's own, and leave out the face's states in the gap.", "The cut breaks 7.8 U–O (2.56 Å) bonds per nm², for the two new faces together.", "The slab is bare and stoichiometric. A learned potential (PET-OMat) chose its cut and starting positions, from which r²SCAN relaxed it, with its middle held. A reconstruction may have been missed.", "The remaining notes are on the crystal's structure and ground state.", "Where empty 5f levels set the gap, that in r²SCAN can be far narrower than a hybrid functional's, and we haven't tested it against measurement.", "With spin–orbit coupling a gap in r²SCAN is usually too narrow, so it needn't be nearer the real one than the gap without."], "caution": "The crystal's structure or ground state is in some doubt; see the notes after the results.", "structure": {"origin_choice": 2, "cell": {"a": 7.146, "c": 25.244}, "sites": [["Li", "8e", 0, 0.25, 0.0605], ["U", "4a", 0, 0.75, 0.125], ["U", "8e", 0, 0.25, 0.2913], ["P", "8e", 0, 0.25, 0.1634], ["O", "4b", 0, 0.25, 0.375], ["O", "8e", 0, 0.25, 0.8049], ["O", "16h", 0, 0.0016, 0.7116], ["O", "16h", 0, 0.0788, 0.1266], ["O", "16h", 0, 0.0823, 0.5481]], "relaxed_in": "r²SCAN", "starting_structure": "a measured one from the Crystallography Open Database", "slab": {"atoms": 88, "thickness_A": 25.2, "surface_cell": {"a": 7.15, "b": 7.15, "gamma": 90.0}}}, "values": {"surface_energy_J_per_m2": 0.4, "ionisation_energy_eV": 6.97, "electron_affinity_eV": 4.28, "ionisation_energy_hse06_eV": 7.76, "electron_affinity_hse06_eV": 3.3, "gap_at_face_eV": 2.46, "filled_surface_states_above_valence_top_eV": 0.23, "tensile_surface_stress_averaged_over_directions_N_per_m": 1.4, "outer_atoms_move_out_from_slab_middle_A": {"U": -0.06, "O": 0.06}}, "ground_state": {"method": "r²SCAN", "program": "dft", "energy_above_hull_meV_per_atom": 0, "magnetic_order": "none"}, "notes_on_the_results": {"notes": ["The band edges in HSE06 rest on its gap for the crystal, of 4.46 eV. Spin–orbit coupling, which is left out, may narrow this gap, as it does those of UO₃'s forms by 0.4 to 1.0 eV (Wei et al., 2025). Without it, HSE06's gaps for four of those are 0.3 to 1.3 eV wider than the measured ones. A uranyl group also absorbs light from about 2.5 eV (Skrodzki et al., 2018, Sci. Rep. 8, 11629), by an excitation within the group, which a band gap leaves out.", "The values leave out spin–orbit coupling, which takes the crystal's gap from 2.69 to 2.34 eV, and can move both band edges.", "The remaining notes are on the crystal's structure and ground state.", "The ground state's band edges weren't searched for again with spin–orbit coupling, so its gap with that may be too wide."]}, "run_times": {"this_property": ["The learned potential PET-OMat, first guess at the structure, which DFT may not use (44 atoms): 10 s on 4 vCPUs (AMD EPYC).", "The learned potential PET-OMat, screening and relaxations of candidate slabs, 4 runs: from 4.1 min (at most 128 atoms, 1 face) to 23 min (at most 200 atoms, 9 faces) on 16 vCPUs, summing to 38 min.", "r²SCAN relaxation in a fixed cell, 6 runs (cell with vacuum): from 35 s (44 atoms, 9 k-points, 7 steps) to 6.2 min (132 atoms, 8 k-points, 10 steps) on 16 vCPUs, summing to 15 min.", "r²SCAN single point, 4 runs (44 atoms): from 43 s (18 k-points) to 1.7 min (36 k-points) on 4 vCPUs (Intel Xeon), summing to 4.6 min.", "r²SCAN single point, 7 runs: from 35 s (132 atoms, 9 k-points, cell with vacuum) to 3.0 min (132 atoms, 8 k-points, cell with vacuum) on 16 vCPUs, summing to 8.8 min.", "r²SCAN single point with band energies, 3 runs (cell with vacuum): from 40 s (88 atoms, 9 k-points, bands at 16 k-points) to 4.0 min (132 atoms, 9 k-points, bands at 15 k-points) on 16 vCPUs, summing to 6.6 min.", "r²SCAN single point with band energies, 2 runs (44 atoms, bands at 1 k-point): 37 s (16 k-points) and 41 s (25 k-points) on 4 vCPUs (Intel Xeon).", "HSE06 single point with band energies (44 atoms, 25 k-points, bands at 2 k-points): 4.8 min on 32 vCPUs (Intel Xeon).", "HSE06 single point (44 atoms, 4 k-points, cell with vacuum): 7.4 min on 16 vCPUs (Intel Xeon).", "HSE06 single point (88 atoms, 3 k-points, cell with vacuum): 40 min on 32 vCPUs (AMD EPYC).", "HSE06 single point, with its SCF unconverged (88 atoms, 3 k-points, cell with vacuum): 2.0 min on 32 vCPUs (AMD EPYC).", "Together these used 46 vCPU-hours.", "These runs were for 3 cuts of its faces together."]}}